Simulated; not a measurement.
{"formula": "Li2LaAlO4", "space_group": "I-42m", "property": "band gap", "method": {"name": "HSE06, without phonons or spin–orbit coupling, but for the values that name the coupling", "program": "dft"}, "notes": ["HSE06's band edges were sought on its k-mesh, at points where the ground state's bands lie at or near their edges, and where its own levels pointed to a narrower gap. So a place that symmetry doesn't fix is usually taken from those bands, and is only rough.", "Coordinates of k are in the reciprocal axes of the conventional cell."], "values": {"band_gap_eV": 6.55, "gap_type": "indirect", "valence_top_at": "zone-boundary point k = (0, 0, 1)", "conduction_bottom_at": "near k = (0.14, 0, 0)", "least_direct_gap_eV": 6.69, "least_direct_gap_at": "near k = (0.14, 0, 0)", "band_gap_with_spin_orbit_eV": 6.56}, "structure": {"cell": {"a": 5.196, "c": 6.659}, "sites": [["Li", "4d", 0, 0.5, 0.25], ["La", "2a", 0, 0, 0], ["Al", "2b", 0, 0, 0.5], ["O", "8i", 0.1988, 0.1988, 0.3491]], "relaxed_in": "r²SCAN", "starting_structure": "a calculated one from the Alexandria database"}, "ground_state": {"method": "r²SCAN", "program": "dft", "energy_above_hull_meV_per_atom": 23, "band_gap_eV": 5.3, "magnetic_order": "none"}, "notes_on_the_results": {"notes": ["The gap with spin–orbit coupling is HSE06's, plus the 0.01 eV that the coupling adds to the gap in r²SCAN on this structure."], "on_the_method": {"known_error": "In our tests on 19 crystals other than halides to which it gave over 6 eV, HSE06 missed the measured gap, mostly an edge of absorption, by 0.65 eV on average, and was usually too narrow."}}, "run_times": {"this_property": ["HSE06 single point with band energies (8 atoms, 75 k-points, bands at 9 k-points): 9 s on 16 vCPUs (AMD EPYC).", "r²SCAN+SOC single point with band energies (8 atoms, 5×5×5 k-mesh, with a search for the band edges over many further k-points): 15 s on 16 vCPUs (Intel Xeon).", "Together these used 6.4 vCPU-minutes.", "Of these, the runs added for a study of the band edges with spin–orbit coupling (methods run: r²SCAN+SOC) used 4.0 vCPU-minutes.", "A calculation may also rest on runs that weren't added for it."]}}